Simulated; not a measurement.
{"formula": "SrMgMn(PO4)2", "space_group": "P-1", "property": "altermagnetism and spin splitting", "method": {"name": "r²SCAN+U (U = 1.7 eV on Mn)", "program": "dft", "known_error": "Its classing of a given order agreed with a second analysis for all 137 antiferromagnets in our tests, so it is as sure as the calculated order and structure."}, "notes": ["The remaining notes are on the crystal's structure and ground state.", "In our tests on oxides of divalent Mn or Ni, the gap in r²SCAN with a U was mostly too narrow, by up to 1.8 eV.", "r²SCAN+U can choose the wrong magnetic order, or give one to a crystal that really has none."], "structure": {"cell": {"a": 5.548, "b": 6.716, "c": 9.415, "alpha": 110.05, "beta": 101.53, "gamma": 98.05}, "sites": [["Sr", "2i", 0.2525, 0.2989, 0.051], ["Mg", "2i", 0.002, 0.0948, 0.3505], ["Mn", "2i", 0.3657, 0.6633, 0.4426], ["P", "2i", 0.1635, 0.4764, 0.6989], ["P", "2i", 0.3855, 0.9201, 0.2285], ["O", "2i", 0.0242, 0.2358, 0.5861], ["O", "2i", 0.0351, 0.384, 0.3177], ["O", "2i", 0.1737, 0.9558, 0.1133], ["O", "2i", 0.2548, 0.5025, 0.8683], ["O", "2i", 0.3271, 0.6874, 0.2214], ["O", "2i", 0.3498, 0.0236, 0.7938], ["O", "2i", 0.3674, 0.0736, 0.3918], ["O", "2i", 0.3877, 0.5496, 0.6393]], "relaxed_in": "r²SCAN+U (U = 1.7 eV on Mn)", "starting_structure": "a calculated one from the Materials Project"}, "values": {"is_altermagnet": false, "largest_spin_moment_within_a_sphere_μB": 4.14}, "ground_state": {"method": "r²SCAN+U", "program": "dft", "energy_above_hull_meV_per_atom": 15, "magnetic_order": "antiferromagnetic"}, "notes_on_the_results": {"notes": ["In the calculated order, spins are opposed in all of the Mn–Mn pairs at 3.18 Å and in all at 4.24 Å. The real crystal's pattern can be another.", "It isn't an altermagnet, since a translation takes one spin's atoms to the other's, which makes the two spins' bands the same at every k-point. None of the orders that were searched is one."]}}